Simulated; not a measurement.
{"formula": "LaAgAs2", "space_group": "Pbcm", "property": "band gap", "method": {"name": "HSE06, without phonons or spin–orbit coupling", "program": "dft", "known_error": "In our tests HSE06 closed several narrow gaps, of up to 0.3 eV, and an optical one of 0.75 eV. A zero can also be false where the real crystal has a lower symmetry."}, "values": {"band_gap_eV": 0.0}, "measured": ["Measured: band gap 0 eV (a metal, no gap)."], "structure": {"cell": {"a": 5.866, "b": 21.521, "c": 5.836}, "sites": [["La", "4d", 0.013, 0.114, 0.25], ["La", "4d", 0.4854, 0.8804, 0.25], ["Ag", "4c", 0.2634, 0.25, 0], ["Ag", "4c", 0.7672, 0.25, 0], ["As", "4d", 0.0148, 0.3362, 0.25], ["As", "4d", 0.4856, 0.6649, 0.25], ["As", "8e", 0.2871, 0.0015, 0.5353]], "relaxed_in": "r²SCAN", "starting_structure": "a calculated one from the Materials Project"}, "ground_state": {"method": "r²SCAN", "program": "dft", "energy_above_hull_meV_per_atom": 0, "band_gap_eV": 0.0, "magnetic_order": "none"}, "run_times": {"this_property": ["HSE06 single point with band energies (32 atoms, 18 k-points, bands at 6 k-points): 65 s on 32 vCPUs (AMD EPYC)."]}}